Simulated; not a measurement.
{"formula": "C15H10Cl2N2O2", "space_group": "P-1", "property": "relaxed structure and formation energy", "method": {"name": "r²SCAN+rVV10", "program": "dft", "known_error": "On molecular and organic crystals with hydrogen in our tests, none with a Hubbard U, it put 14 formation energies 0.1 eV per atom below their measured enthalpies, and made volumes 5% too small, on average. Its competing phases and elements may have used any of our builds. Put on one zero, their energies agreed within 0.13 meV per atom in nine of ten, but about one magnetic run in fifty ended in another state."}, "notes": ["The hull is built from a list of measured and predicted phases of these elements, in the same method. Most of those were relaxed by a learned potential and then loosely by DFT, which in a few left the potential's cell as it was.", "The formation energy leaves out zero-point energy, which matters with so much hydrogen, and in our tests those of compounds rich in N–H bonds lay 0.06 to 0.19 eV per atom below their measured enthalpies.", "The cohesive energy is relative to free atoms, and not to free molecules.", "An organic compound can lie far above the hull and still keep, since its bonds change only over high barriers.", "The groups are judged by their atoms' distances, and leave out bonds to metals.", "A label such as C1 counts that element's sites, in the structure's order.", "The formation energy is relative to graphite, H₂ molecules, O₂ molecules, N₂ molecules and Cl₂ molecules.", "Our list of phases has no other structure of this formula, so none was compared.", "In a crystal of molecules, the gap in r²SCAN+rVV10 was typically 35 to 45% narrower than by G₀W₀ in our tests."], "structure": {"cell": {"a": 6.258, "b": 6.912, "c": 16.387, "alpha": 81.94, "beta": 84.55, "gamma": 73.59}, "sites": [["C", "2i", 0.0045, 0.3635, 0.4223], ["C", "2i", 0.0628, 0.7615, 0.9064], ["C", "2i", 0.0978, 0.4718, 0.2796], ["C", "2i", 0.1198, 0.4112, 0.7288], ["C", "2i", 0.1143, 0.8967, 0.761], ["C", "2i", 0.1196, 0.7165, 0.9879], ["C", "2i", 0.1595, 0.3581, 0.3552], ["C", "2i", 0.1834, 0.0045, 0.611], ["C", "2i", 0.1996, 0.837, 0.8452], ["C", "2i", 0.2133, 0.5172, 0.5858], ["C", "2i", 0.2746, 0.4066, 0.6614], ["C", "2i", 0.2696, 0.8928, 0.6877], ["C", "2i", 0.3165, 0.7493, 0.0081], ["C", "2i", 0.398, 0.8664, 0.8668], ["C", "2i", 0.456, 0.8229, 0.9484], ["H", "2i", 0.0129, 0.6589, 0.0355], ["H", "2i", 0.0067, 0.0936, 0.6145], ["H", "2i", 0.0555, 0.2725, 0.4801], ["H", "2i", 0.0902, 0.2605, 0.1116], ["H", "2i", 0.171, 0.3234, 0.7873], ["H", "2i", 0.2199, 0.4658, 0.2281], ["H", "2i", 0.3342, 0.5121, 0.5338], ["H", "2i", 0.4212, 0.1528, 0.4218], ["H", "2i", 0.3934, 0.1507, 0.0339], ["H", "2i", 0.5066, 0.9268, 0.821], ["O", "2i", 0.0881, 0.0496, 0.2472], ["O", "2i", 0.2975, 0.0045, 0.5454], ["N", "2i", 0.3773, 0.2359, 0.3657], ["N", "2i", 0.4776, 0.7791, 0.6962], ["Cl", "2i", 0.3873, 0.703, 0.11], ["Cl", "2i", 0.4538, 0.7393, 0.3262]], "relaxed_in": "r²SCAN+rVV10", "before_relaxation": {"source": "a measured one from the Crystallography Open Database", "space_group": "P-1", "cell": {"a": 6.357, "b": 7.238, "c": 16.738, "alpha": 80.36, "beta": 82.47, "gamma": 72.36}, "sites": [["C", "2i", 0.0046, 0.3607, 0.4206], ["C", "2i", 0.064, 0.764, 0.9075], ["C", "2i", 0.1042, 0.4629, 0.281], ["C", "2i", 0.111, 0.4221, 0.7272], ["C", "2i", 0.1123, 0.9, 0.7631], ["C", "2i", 0.1187, 0.7189, 0.9858], ["C", "2i", 0.1614, 0.3528, 0.3548], ["C", "2i", 0.1846, 0.007, 0.6141], ["C", "2i", 0.1943, 0.8424, 0.8456], ["C", "2i", 0.2101, 0.5232, 0.5877], ["C", "2i", 0.2665, 0.4163, 0.6613], ["C", "2i", 0.2693, 0.8961, 0.6896], ["C", "2i", 0.3071, 0.754, 0.0047], ["C", "2i", 0.3839, 0.8742, 0.8659], ["C", "2i", 0.4393, 0.8319, 0.945], ["H", "2i", 0.0304, 0.6652, 0.026], ["H", "2i", 0.0367, 0.081, 0.6154], ["H", "2i", 0.0438, 0.2876, 0.4705], ["H", "2i", 0.0639, 0.258, 0.1051], ["H", "2i", 0.151, 0.349, 0.7769], ["H", "2i", 0.2104, 0.4596, 0.237], ["H", "2i", 0.3159, 0.5175, 0.5434], ["H", "2i", 0.4142, 0.1688, 0.4121], ["H", "2i", 0.4345, 0.1442, 0.0419], ["H", "2i", 0.4747, 0.9246, 0.8255], ["O", "2i", 0.0869, 0.0476, 0.2445], ["O", "2i", 0.2962, 0.0085, 0.5494], ["N", "2i", 0.3789, 0.2314, 0.3651], ["N", "2i", 0.4744, 0.785, 0.6972], ["Cl", "2i", 0.3778, 0.7033, 0.1045], ["Cl", "2i", 0.4633, 0.7295, 0.3267]]}}, "values": {"formation_energy_eV_per_atom": -0.087, "energy_above_hull_meV_per_atom": 356, "cohesive_energy_eV_per_atom": 5.15, "band_gap_eV": 2.08, "gap_is_direct": false, "least_direct_gap_eV": 2.11, "density_g_per_cm3": 1.59, "volume_Å3_per_atom": 10.84, "magnetic_order": "none", "covalent_groups_of_non_metals_per_formula_unit": {"C15H10Cl2N2O2": 1}, "dimensions_of_bonding": 0, "is_polar": false, "nearest_neighbours_Å": {"H–N": 1.03, "C–H": 1.08, "C–O": 1.23, "N–N": 1.29, "C–N": 1.33, "C–C": 1.38, "C–Cl": 1.73}, "neighbours": {"C1, C2, C3, C4, C6, C10, C14 and C15": "1 H at 1.08 Å and 2 C at 1.38 to 1.40 Å (C–C–C 119 to 121°)", "C5": "1 O at 1.23 Å and 2 C at 1.47 and 1.49 Å", "C7 and C12": "2 C at 1.39 to 1.47 Å and 1 N at 1.33 to 1.40 Å", "C8": "1 H at 1.10 Å, 1 O at 1.23 Å and 1 C at 1.45 Å (O–C–C 123°)", "C9": "3 C (2 at 1.40 and 1 at 1.49 Å)", "C11 and C13": "2 C at 1.39 to 1.40 Å (121° apart) and 1 Cl at 1.73 Å", "H1, H2, H3, H4, H5, H6, H7, H9 and H10": "1 C at 1.08 to 1.10 Å", "H8": "1 N at 1.03 Å, facing 1 O at 1.87 Å (N–H···O 129°)", "O1 and O2": "1 C at 1.23 Å", "N1": "1 H at 1.03 Å, 1 N at 1.29 Å and 1 C at 1.40 Å (N–N–C 120°)", "N2": "1 N at 1.29 Å and 1 C at 1.33 Å (N–N–C 121°)", "Cl1 and Cl2": "1 C at 1.73 Å"}, "lowest_mixture_of_other_formulas": [{"formula": "C", "share_of_atoms": 0.468}, {"formula": "NH4Cl", "space_group": "P-43m", "share_of_atoms": 0.387, "formation_energy_eV_per_atom": -0.706, "structure_is_from": "the Materials Project"}, {"formula": "H2O", "space_group": "R-3", "share_of_atoms": 0.097, "formation_energy_eV_per_atom": -1.067, "structure_is_from": "the Materials Project"}, {"formula": "CO2", "space_group": "Pa-3", "share_of_atoms": 0.048, "formation_energy_eV_per_atom": -1.384, "structure_is_from": "the Materials Project"}], "energy_above_that_mixture_meV_per_atom": 356}, "measured": ["Measured at 296 K: a = 6.357 Å, b = 7.238 Å, c = 16.738 Å, α = 80.36°, β = 82.47° and γ = 72.36° (Chemistry Central Journal, 2013; COD 1547183). The relaxed volume is 6.8% smaller. In the measured cell, the relaxed fractional coordinates put every atom but H within 0.13 Å of its measured place, and every H within 0.30 Å. A measured place of H is often rough, above all where it was found with X-rays, which hardly see H and put it too near the atom that it is bonded to."], "notes_on_the_results": {"notes": ["DFT reaches this structure both by itself and after a learned potential has taken the relaxation's first steps. No distortion of lower symmetry was looked for, except any that an order of spins or orbitals brings, so the crystal may be unstable against one.", "Its volume ends 7% smaller than in the measured structure from which it began. The calculation leaves out thermal and zero-point expansion.", "The strongest bonds, judged by their lengths, form separate C₁₅H₁₀O₂N₂Cl₂ groups, and the shortest contact between those is H–H at 2.19 Å. Between atoms other than H it is O–O at 2.80 Å.", "No moments survive from a start with parallel spins.", "The band gap is indirect, from the zone-boundary point k = (0.5, 0, 0) to the zone-boundary point k = (0, 0.5, 0). The least direct gap lies at the zone-boundary point k = (0, 0.5, 0). Here k is in the reciprocal axes of the conventional cell."]}, "run_times": {"relaxation_and_ground_state": ["The learned potential PET-MAD, first guess at the structure, which DFT may not use (62 atoms): 43 s on 4 vCPUs (Intel Xeon).", "r²SCAN+rVV10 single point, 2 runs (62 atoms, spin-polarised): 25 s (16 k-points) and 32 s (18 k-points) on 16 vCPUs (Intel Xeon).", "r²SCAN+rVV10 relaxation, 5 runs (62 atoms): from 11 s (16 k-points, 2 steps) to 51 s (60 k-points, 2 steps) on 16 vCPUs, summing to 2.5 min.", "r²SCAN+rVV10 single point with band energies, 3 runs (62 atoms, 16 k-points): from 21 s (bands at 15 k-points) to 52 s (bands at 70 k-points) on 16 vCPUs (Intel Xeon), summing to 95 s.", "Together these used 83 vCPU-minutes."]}}